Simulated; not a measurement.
{"formula": "La3Ni2Sn3", "space_group": "Cmcm", "property": "Mössbauer parameters", "of": {"nucleus": "119Sn"}, "method": {"name": "r²SCAN", "program": "dft", "known_error": "In our tests its isomer shifts missed 27 measured ones by 0.12 mm/s on average, and its splittings were typically a quarter off, and too large for tin(II)."}, "notes": ["The parameters are for atoms at rest. Velocities are for the γ ray of 23.87 keV. The splitting has the sign of eQVzz, for the excited level's tabulated quadrupole moment Q of −132 mb (Stone, IAEA, INDC(NDS)-0833, 2021). A site's number counts its element's sites in the structure's order.", "The isomer shift is against CaSnO₃ or SnO₂, from the density at the nucleus by a straight line that is fitted to the measured shifts of 27 sites. How well it ranks similar crystals hasn't been tested.", "Spin–orbit coupling is left out, which can move the gradients at and beside Sn. In our tests it moved some heavy elements' by next to nothing, and Bi's in Bi₂Se₃ by over half."], "structure": {"cell": {"a": 4.576, "b": 11.301, "c": 15.57}, "sites": [["La", "4c", 0, 0.1323, 0.25], ["La", "8f", 0, 0.4165, 0.1082], ["Ni", "8f", 0, 0.2971, 0.6023], ["Sn", "4c", 0, 0.8309, 0.25], ["Sn", "8f", 0, 0.1357, 0.0368]], "relaxed_in": "r²SCAN", "starting_structure": "a calculated one from the Alexandria database"}, "values": {"sites": {"Sn1": {"isomer_shift_mm_per_s": 1.81, "quadrupole_splitting_mm_per_s": -0.52, "Vzz_1e21_V_per_m2": 6.11, "asymmetry": 0.34, "Vzz_axis": "along c"}, "Sn2": {"isomer_shift_mm_per_s": 1.87, "quadrupole_splitting_mm_per_s": -1.64, "Vzz_1e21_V_per_m2": 19.8, "asymmetry": 0.03, "Vzz_axis": "along b"}}, "mean_isomer_shift_mm_per_s": 1.85}, "ground_state": {"method": "r²SCAN", "program": "dft", "energy_above_hull_meV_per_atom": 19, "magnetic_order": "none"}, "notes_on_the_results": {"notes": ["By Löwdin's projections, Sn1's valence shell holds 1.35 s and 3.20 p electrons, of which the p orbital along the axis of Vzz holds 1.03 electrons, and the two across it 1.08 each on average; Sn2's valence shell holds 1.41 s and 3.01 p electrons, of which the p orbital along the axis of Vzz holds 0.85 electrons, and the two across it 1.08 each on average. These counts move charge from anions to cations, so they compare only between sites with like neighbours, and to about 0.03 electron. In our tests such counts followed large changes of a gradient, but not always those of about 10%. In a few test crystals an s electron was worth about +3.6 mm/s of shift, and a p electron −0.4."]}, "run_times": {"this_property": ["r²SCAN single point with electric field gradients, 2 runs (16 atoms): 24 s (288 k-points) and 33 s (480 k-points) on 16 vCPUs (AMD EPYC).", "r²SCAN single point (16 atoms, 288 k-points): 33 s on 16 vCPUs (AMD EPYC).", "Together these used 24 vCPU-minutes."]}}